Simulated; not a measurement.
{"material": "amorphous Ta₁O₁.₅₂N₀.₆₅ on GaN", "family": "amorphous insulators on GaN and silicon carbide", "design": {"channel": "GaN", "host": "Ta", "guest": null, "share": 0.2, "nitrogen": 0.3}, "what": "one cell of amorphous Ta₁O₁.₅₂N₀.₆₅", "formula": "Ta31N21O46", "method": "Quenched from the melt with the learned potential PET-MAD, which also gave the vibrations, and relaxed with its cell in r²SCAN (our DFT code). The gap with vibrations is from one snapshot, so its difference from the gap at rest is noisy. A gap is at Γ. It passes over one filled level for every 20 anions, and up to as many empty ones that are spread over fewer than ten atoms. The optical permittivity is from r²SCAN in VASP.", "check_against_measurements": {"summary": "Barriers for holes were compared with 18 photoemission values from three groups, mostly of simple oxides on GaN. A change of insulator within one group's values was 0.63 eV off, against 1.03 eV for predicting no change, but among the metal oxides alone it was hardly better than predicting no change. Barriers for electrons failed the same check (1.6 eV off, no better than no change), and oxynitrides, the interface's own dipole and the other properties are unchecked.", "properties": {"barrier for holes": {"bar": "missed, with an error in a change of 0.63 eV, where 0.5 was allowed and predicting no change gives 1.03", "least_change_taken_as_resolved": "0.65 eV"}}, "failed": {"barrier for electrons": "an error in a change of 1.63 eV, against a bar of 0.50 and 1.60 for predicting no change"}}, "known_limit": "Against 12 measured cases on GaN and SiC, ten of this method's conduction edges were within about 0.8 eV, as often high as low. MgO's was about 3 eV too low, and that of an oxide of Al and Ti 1.5 eV too high. So a change in the barrier for electrons between insulators was no better than predicting none.", "caveats": ["By our own rule, a cell is partly crystallised if its cations' strongest Bragg peak is over half a perfect crystal's. Glassy ones have 0.15 to 0.4 of it, and some lie between.", "The hybrid's gaps of these glasses can miss those of real films by about 2 eV either way. Silica's is 9.9 eV against a measured 8.9 (Afanas'ev and Stesmans, 2000), and MgO's barriers on GaN are 2.3 eV for holes and 0.1 for electrons, against a measured 1.2 and 2.8 (Supardan and colleagues, 2019)."], "quench_ps": 13.8, "partly_crystallised": false, "density_g_cm3": 8.19, "optical_permittivity_zz": 6.128, "gap_ev": {"r2scan": 2.864, "hse06": 3.67, "dielectric_dependent_pbe0": 3.749, "dielectric_dependent_pbe0_with_vibrations": 3.568}, "cations": {"Ta": {"anions_around": 5.613, "median_bond_angstrom": 2.001}}, "largest_force_left_ev_angstrom": 0.049, "structure_from_learned_potential": {"lattice_angstrom": [[11.066, 0.0, 0.0], [0.0, 11.066, 0.0], [0.0, 0.0, 11.066]], "sites_fractional": [["N", 0.9699, 0.1433, 0.2064], ["Ta", 0.9207, 0.1415, 0.3692], ["Ta", 0.0404, 0.4691, 0.0201], ["N", 0.0234, 0.2902, 0.9638], ["Ta", 0.095, 0.2104, 0.0985], ["Ta", 0.1704, 0.7339, 0.8728], ["O", 0.0094, 0.9915, 0.3875], ["O", 0.8516, 0.6645, 0.5693], ["Ta", 0.2292, 0.4567, 0.766], ["O", 0.3346, 0.5205, 0.2129], ["O", 0.6026, 0.7679, 0.8577], ["O", 0.6273, 0.1189, 0.2759], ["N", 0.461, 0.7131, 0.1225], ["N", 0.9139, 0.447, 0.3155], ["O", 0.7728, 0.6602, 0.3214], ["Ta", 0.6942, 0.1455, 0.9014], ["O", 0.0215, 0.1327, 0.7683], ["O", 0.8043, 0.2625, 0.8554], ["O", 0.1437, 0.0297, 0.5934], ["Ta", 0.5762, 0.2621, 0.1888], ["O", 0.2742, 0.2233, 0.1118], ["Ta", 0.5055, 0.1538, 0.6677], ["N", 0.046, 0.5105, 0.526], ["N", 0.0293, 0.7337, 0.7557], ["O", 0.4318, 0.9927, 0.7912], ["O", 0.6919, 0.8202, 0.6242], ["O", 0.7877, 0.2564, 0.4022], ["O", 0.8268, 0.1715, 0.6183], ["O", 0.8138, 0.0398, 0.9878], ["Ta", 0.4133, 0.4878, 0.3547], ["N", 0.2719, 0.8314, 0.9856], ["Ta", 0.313, 0.9898, 0.9175], ["O", 0.711, 0.8688, 0.1808], ["Ta", 0.1675, 0.64, 0.4785], ["N", 0.671, 0.0263, 0.7731], ["O", 0.8176, 0.5949, 0.8128], ["O", 0.2503, 0.3653, 0.4098], ["Ta", 0.1934, 0.1566, 0.6985], ["Ta", 0.5925, 0.7287, 0.2324], ["O", 0.2533, 0.143, 0.858], ["O", 0.6284, 0.809, 0.409], ["Ta", 0.3669, 0.8505, 0.1401], ["Ta", 0.1062, 0.9799, 0.2432], ["O", 0.0311, 0.2548, 0.4281], ["Ta", 0.3168, 0.3851, 0.1007], ["O", 0.6021, 0.2767, 0.5901], ["O", 0.5798, 0.6106, 0.6099], ["Ta", 0.4754, 0.391, 0.8805], ["O", 0.8896, 0.5143, 0.0762], ["O", 0.8252, 0.7759, 0.9698], ["Ta", 0.4129, 0.618, 0.648], ["O", 0.5941, 0.5133, 0.8854], ["N", 0.127, 0.5462, 0.6275], ["N", 0.1359, 0.3181, 0.6975], ["N", 0.5391, 0.2383, 0.8276], ["N", 0.5507, 0.5877, 0.3378], ["Ta", 0.5671, 0.8753, 0.7256], ["Ta", 0.5873, 0.9904, 0.382], ["O", 0.1489, 0.04, 0.0767], ["Ta", 0.7646, 0.0159, 0.6084], ["N", 0.2752, 0.6425, 0.7749], ["O", 0.1158, 0.6237, 0.9958], ["Ta", 0.3264, 0.2011, 0.4063], ["O", 0.8768, 0.3993, 0.6649], ["Ta", 0.7932, 0.517, 0.2262], ["O", 0.6168, 0.1626, 0.0504], ["Ta", 0.7573, 0.3352, 0.5462], ["Ta", 0.9503, 0.5844, 0.6862], ["O", 0.9077, 0.9298, 0.6466], ["Ta", 0.9694, 0.2899, 0.7889], ["Ta", 0.7044, 0.6467, 0.9237], ["Ta", 0.068, 0.8837, 0.6576], ["N", 0.1154, 0.388, 0.1643], ["N", 0.4838, 0.3576, 0.0574], ["N", 0.5764, 0.0174, 0.5682], ["O", 0.1164, 0.7969, 0.5176], ["Ta", 0.0741, 0.4176, 0.3561], ["O", 0.9827, 0.8808, 0.1632], ["N", 0.4521, 0.3086, 0.3154], ["Ta", 0.8369, 0.8998, 0.0783], ["N", 0.283, 0.422, 0.9346], ["N", 0.341, 0.597, 0.4912], ["O", 0.1772, 0.9109, 0.7961], ["O", 0.4318, 0.7931, 0.6601], ["Ta", 0.6971, 0.6682, 0.4938], ["O", 0.0269, 0.4737, 0.8336], ["O", 0.7218, 0.4845, 0.4832], ["O", 0.4149, 0.9999, 0.0529], ["O", 0.1362, 0.585, 0.3231], ["O", 0.4349, 0.0705, 0.3928], ["O", 0.2289, 0.8604, 0.2511], ["O", 0.4933, 0.8901, 0.2652], ["O", 0.6934, 0.3781, 0.2068], ["O", 0.7715, 0.0184, 0.4312], ["O", 0.21, 0.1142, 0.3178], ["N", 0.395, 0.446, 0.7154], ["N", 0.3478, 0.1832, 0.5956], ["O", 0.6881, 0.6284, 0.101]]}, "structure_after_r2scan": {"lattice_angstrom": [[11.219, -0.11, 0.119], [-0.11, 11.053, 0.023], [0.119, 0.023, 10.858]], "sites_fractional": [["N", 0.9735, 0.1411, 0.2066], ["Ta", 0.9188, 0.1383, 0.3724], ["Ta", 0.035, 0.4686, 0.0203], ["N", 0.0257, 0.2893, 0.9611], ["Ta", 0.0974, 0.2083, 0.0951], ["Ta", 0.1727, 0.7327, 0.8717], ["O", 0.0061, 0.9893, 0.3904], ["O", 0.8546, 0.6669, 0.5726], ["Ta", 0.2373, 0.4627, 0.7577], ["O", 0.3357, 0.5179, 0.214], ["O", 0.6008, 0.7722, 0.8581], ["O", 0.6193, 0.1183, 0.2823], ["N", 0.4665, 0.7133, 0.1189], ["N", 0.9176, 0.4532, 0.3157], ["O", 0.7718, 0.6645, 0.3221], ["Ta", 0.693, 0.1511, 0.8998], ["O", 0.0232, 0.1315, 0.7689], ["O", 0.8056, 0.2667, 0.853], ["O", 0.1477, 0.0333, 0.5918], ["Ta", 0.5742, 0.2632, 0.1905], ["O", 0.2724, 0.2228, 0.1067], ["Ta", 0.5108, 0.1584, 0.671], ["N", 0.0467, 0.5145, 0.525], ["N", 0.0319, 0.7342, 0.7576], ["O", 0.4305, 0.9898, 0.7997], ["O", 0.699, 0.8278, 0.6297], ["O", 0.7877, 0.2538, 0.3924], ["O", 0.8364, 0.1687, 0.6063], ["O", 0.8099, 0.0429, 0.9849], ["Ta", 0.4102, 0.4823, 0.3573], ["N", 0.2703, 0.8285, 0.9902], ["Ta", 0.3073, 0.9916, 0.9281], ["O", 0.7068, 0.8726, 0.1831], ["Ta", 0.1658, 0.6457, 0.4722], ["N", 0.6666, 0.0368, 0.7667], ["O", 0.8147, 0.5969, 0.8131], ["O", 0.2451, 0.3594, 0.4077], ["Ta", 0.195, 0.1601, 0.7001], ["Ta", 0.5923, 0.7264, 0.2356], ["O", 0.2535, 0.1446, 0.8602], ["O", 0.6263, 0.8052, 0.413], ["Ta", 0.366, 0.8425, 0.1443], ["Ta", 0.1065, 0.9745, 0.246], ["O", 0.0238, 0.2567, 0.4308], ["Ta", 0.3188, 0.3857, 0.096], ["O", 0.6112, 0.2746, 0.588], ["O", 0.5825, 0.612, 0.6105], ["Ta", 0.4746, 0.3967, 0.8744], ["O", 0.8856, 0.512, 0.0772], ["O", 0.8223, 0.783, 0.9671], ["Ta", 0.4067, 0.6127, 0.6438], ["O", 0.5909, 0.5196, 0.89], ["N", 0.1248, 0.5511, 0.6261], ["N", 0.1374, 0.3202, 0.6941], ["N", 0.5405, 0.2368, 0.8326], ["N", 0.5496, 0.5797, 0.3337], ["Ta", 0.558, 0.8771, 0.7239], ["Ta", 0.58, 0.9867, 0.3848], ["O", 0.1531, 0.0371, 0.0739], ["Ta", 0.7662, 0.0106, 0.608], ["N", 0.2835, 0.6503, 0.7734], ["O", 0.1165, 0.6189, 0.9978], ["Ta", 0.3244, 0.1955, 0.4108], ["O", 0.8805, 0.3995, 0.661], ["Ta", 0.7909, 0.5178, 0.2332], ["O", 0.6197, 0.162, 0.0559], ["Ta", 0.7651, 0.3344, 0.5395], ["Ta", 0.9515, 0.5836, 0.6865], ["O", 0.9109, 0.9344, 0.6484], ["Ta", 0.9733, 0.2894, 0.7858], ["Ta", 0.7021, 0.653, 0.9233], ["Ta", 0.0687, 0.8884, 0.6593], ["N", 0.1151, 0.3844, 0.162], ["N", 0.4824, 0.351, 0.0626], ["N", 0.5724, 0.0154, 0.569], ["O", 0.1209, 0.8034, 0.517], ["Ta", 0.0746, 0.4165, 0.3522], ["O", 0.9794, 0.8857, 0.1607], ["N", 0.4507, 0.3035, 0.325], ["Ta", 0.8342, 0.9054, 0.0787], ["N", 0.2911, 0.425, 0.9288], ["N", 0.3333, 0.5965, 0.4835], ["O", 0.1769, 0.9116, 0.8003], ["O", 0.4399, 0.7933, 0.6455], ["Ta", 0.7002, 0.6712, 0.5026], ["O", 0.0203, 0.4742, 0.8336], ["O", 0.7273, 0.4846, 0.4778], ["O", 0.4123, 0.9947, 0.0615], ["O", 0.135, 0.5852, 0.3155], ["O", 0.4266, 0.0641, 0.3939], ["O", 0.2228, 0.8528, 0.2559], ["O", 0.4853, 0.8789, 0.2761], ["O", 0.6947, 0.3765, 0.2074], ["O", 0.7673, 0.014, 0.4289], ["O", 0.2071, 0.109, 0.3175], ["N", 0.4112, 0.4392, 0.7097], ["N", 0.3521, 0.1856, 0.5988], ["O", 0.6908, 0.6299, 0.1031]]}, "run_times": ["r²SCAN and HSE06 on the channel's crystal in our DFT code (4 atoms): 11 s on 16 vCPUs (Intel Xeon).", "melt, quench and vibrations of the glass with PET-MAD, 6 runs (98 atoms): 1,614 to 2,679 s each on 4 vCPUs (AMD EPYC).", "r²SCAN relaxation of the glass in our DFT code, 6 runs (98 atoms): 198 to 735 s each on 16 vCPUs (AMD EPYC, Intel Xeon).", "levels of the glass in our DFT code, once with HSE06 and twice with dielectric-dependent PBE0, 6 runs (98 atoms): 195 to 745 s each on 16 vCPUs (AMD EPYC, Intel Xeon).", "melt and quench of the insulator on the channel with PET-MAD, 10 runs (284 atoms): 784 to 1,603 s each on 16 vCPUs (AMD EPYC, Intel Xeon).", "r²SCAN relaxation of the stack in our DFT code, 10 runs (374 atoms): 345 to 766 s each on 16 vCPUs (AMD EPYC)."]}